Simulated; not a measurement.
{"formula": "BaCoP2O7", "space_group": "P-1", "property": "band gap and magnetic moments under pressure", "method": {"name": "r²SCAN+U (U = 2.3 eV on Co), from cells of slightly less and more volume with the shape and atoms relaxed, at 0 K", "program": "dft", "known_error": "In our tests of r²SCAN on nine mostly stiff crystals without moments, the gap's dE/d ln V was on average 1.0 eV from the measured one and its dE/dP 7 meV per GPa, though a soft crystal's error per GPa can be many times that, and those tests say nothing of a magnet's slopes."}, "notes": ["The remaining notes are on the crystal's structure and ground state.", "In our tests on oxides, the gap in r²SCAN with a U missed measured ones by 0.5 eV on average, and was about as often too wide as too narrow.", "r²SCAN+U can choose the wrong magnetic order, or give one to a crystal that really has none."], "structure": {"cell": {"a": 5.337, "b": 7.33, "c": 7.596, "alpha": 102.75, "beta": 91.89, "gamma": 94.03}, "sites": [["Ba", "2i", 0.2037, 0.2761, 0.4316], ["Co", "2i", 0.1975, 0.1157, 0.8958], ["P", "2i", 0.2912, 0.6884, 0.9008], ["P", "2i", 0.2995, 0.7682, 0.2869], ["O", "2i", 0.0722, 0.8867, 0.2999], ["O", "2i", 0.1048, 0.8438, 0.9105], ["O", "2i", 0.2123, 0.52, 0.7554], ["O", "2i", 0.2726, 0.6262, 0.0912], ["O", "2i", 0.2957, 0.6511, 0.4272], ["O", "2i", 0.4394, 0.2278, 0.1059], ["O", "2i", 0.4533, 0.1113, 0.7032]], "relaxed_in": "r²SCAN+U (U = 2.3 eV on Co)", "starting_structure": "a measured one from the Crystallography Open Database"}, "values": {"gap_slope_with_pressure_meV_per_GPa": -19.5, "gap_slope_with_log_volume_eV": 1.06, "least_direct_gap_slope_with_log_volume_eV": 1.06, "log_moment_slope_with_log_volume": 0.02, "hydrostatic_bulk_modulus_GPa": 54.2}, "ground_state": {"method": "r²SCAN+U", "program": "dft", "energy_above_hull_meV_per_atom": 0, "band_gap_eV": 3.85, "magnetic_order": "antiferromagnetic"}, "notes_on_the_results": {"notes": ["With 2% less and more volume (steps of 0.02 in ln V), and the shape and atoms relaxed, in the same magnetic order, the pressure changes by +1.16 and −1.01 GPa, which is a bulk modulus of 54.2 GPa. Each 1% of volume changes a by 0.11%, b by 0.69% and c by 0.24%, and the angles too.", "The r²SCAN+U gap changes by −23 meV when squeezed and by +20 meV when stretched, so dE/d ln V is 1.06 eV and dE/dP is −19.5 meV per GPa.", "The gap stays direct, so the least direct gap has nearly the same slope.", "The integral of the spin density's size, which is 0.27 μB per atom, changes by −0.04% when squeezed and by +0.04% when stretched, so d ln m/d ln V is 0.02."]}, "run_times": {"this_property": ["r²SCAN+U relaxation in a fixed cell, 11 runs (44 atoms, 80 k-points, spin-polarised): from 2.0 min (4 steps) to 6.0 min (7 steps) on 16 vCPUs (AMD EPYC), summing to 44 min.", "r²SCAN+U single point with band energies, 3 runs (44 atoms, 80 k-points, bands at 65 k-points, spin-polarised): 81 s to 1.9 min each on 16 vCPUs (AMD EPYC), summing to 5.0 min.", "Together these used 13 vCPU-hours."]}}